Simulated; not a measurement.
{"formula": "IrSiTe", "space_group": "P2_1/c", "property": "phonon spectrum", "method": {"name": "harmonic phonons by finite displacements in r²SCAN", "program": "The DFT code for the forces and phonopy 4.13 for the interpolation, with our own scripts for the force constants and sums", "known_error": "In our tests of r²SCAN on insulators without moments, the highest optical frequency at Γ, without any longitudinal shift, was typically 1.3% from the measured one (91 crystals) and the entropy at 298 K 1.2% (62), with nine in ten within about 6 and 4%, but one soft polar mode was 30% too low."}, "notes": ["The force constants are from frozen waves at 8 distinct wavevectors, on a superlattice that is at least 12 Å across.", "The LO–TO splitting is from Born charges and ε∞ found by perturbation theory with r²SCAN.", "The sums over the modes are given whether or not the crystal survives to each temperature, and leave out anharmonicity and thermal expansion.", "An instability between the calculated wavevectors could be missed, as could a weak one to a uniform strain.", "The Debye temperature is that of a Debye spectrum with the same mean frequency, and can lie far from the usual one, which rests on the sound waves.", "The dispersion's lines are in the reciprocal axes of the conventional cell, and run from Γ up to the wave that doubles the primitive cell. A point with * is interpolated, which is least sure for the lowest branches, and can make a real mode imaginary. At ζ = 0 the longitudinal modes have their shift for that direction.", "Wavevectors q are in the reciprocal axes of the conventional cell.", "The values leave out spin–orbit coupling."], "caution": "The crystal's structure or ground state is in some doubt; see the notes after the results.", "structure": {"cell": {"a": 6.358, "b": 6.289, "c": 6.363, "beta": 113.54}, "sites": [["Ir", "4e", 0.2108, 0.016, 0.2058], ["Si", "4e", 0.143, 0.1477, 0.8328], ["Te", "4e", 0.3405, 0.6191, 0.1417]], "relaxed_in": "r²SCAN", "starting_structure": "a calculated one from the Alexandria database"}, "values": {"has_imaginary_modes": false, "highest_frequency_cm-1": 476, "optical_frequencies_at_gamma_cm-1": [93, 96, 111, 118, 119, 127, 149, 156, 160, 161, 163, 169, 172, 172, 172, 174, 180, 181, 184, 194, 201, 289, 300, 303, 304, 306, 321, 328, 338, 423, 429, 429, 476], "frequencies_at_zone_boundary_cm-1": {"q = (1/2, 0, 0)": [59, 72, 78, 80, 120, 126, 126, 130, 130, 139, 140, 143, 149, 155, 159, 162, 171, 172, 173, 184, 187, 197, 201, 202, 295, 301, 304, 306, 309, 327, 328, 362, 423, 427, 440, 476], "q = (0, 1/2, 0)": [70, 70, 86, 86, 110, 110, 124, 124, 131, 131, 138, 138, 157, 157, 164, 164, 175, 175, 179, 179, 187, 187, 200, 200, 294, 294, 308, 308, 324, 324, 339, 339, 421, 421, 463, 463], "q = (0, 0, 1/2)": [70, 70, 78, 78, 122, 122, 125, 125, 135, 135, 140, 140, 153, 153, 158, 158, 175, 175, 180, 180, 193, 193, 202, 202, 294, 294, 305, 305, 315, 315, 350, 350, 426, 426, 456, 456], "q = (1/2, 0, 1/2)": [85, 85, 97, 97, 108, 108, 126, 126, 137, 137, 143, 143, 151, 151, 164, 164, 172, 172, 174, 174, 187, 187, 198, 198, 301, 301, 307, 307, 322, 322, 332, 332, 422, 422, 462, 462], "q = (1/2, 1/2, 1/2)": [89, 89, 94, 94, 129, 129, 129, 129, 133, 133, 143, 143, 150, 150, 160, 160, 164, 164, 181, 181, 184, 184, 197, 197, 305, 305, 313, 313, 318, 318, 334, 334, 428, 428, 459, 459], "q = (1/2, 1/2, 0)": [97, 97, 107, 107, 112, 112, 115, 115, 133, 133, 142, 142, 150, 150, 158, 158, 170, 170, 176, 176, 192, 192, 204, 204, 299, 299, 310, 310, 321, 321, 351, 351, 421, 421, 460, 460], "q = (0, 1/2, 1/2)": [98, 98, 104, 104, 111, 111, 114, 114, 138, 138, 143, 143, 147, 147, 156, 156, 174, 174, 175, 175, 192, 192, 204, 204, 300, 300, 309, 309, 317, 317, 343, 343, 431, 431, 453, 453]}, "dispersion_cm-1": {"(ζ, 0, 0)": {"ζ = 0": [0, 0, 0, 93, 96, 111, 118, 119, 127, 149, 156, 160, 161, 164, 169, 172, 172, 172, 175, 181, 184, 186, 194, 201, 289, 303, 304, 305, 306, 321, 328, 363, 423, 429, 438, 476], "ζ = 1/4*": [37, 41, 69, 91, 96, 117, 120, 121, 131, 145, 152, 154, 156, 164, 165, 166, 169, 173, 175, 182, 184, 192, 199, 201, 292, 302, 304, 304, 309, 322, 329, 363, 423, 428, 439, 476], "ζ = 1/2": [59, 72, 78, 80, 120, 126, 126, 130, 130, 139, 140, 143, 149, 155, 159, 162, 171, 172, 173, 184, 187, 197, 201, 202, 295, 301, 304, 306, 309, 327, 328, 362, 423, 427, 440, 476]}, "(0, ζ, 0)": {"ζ = 0": [0, 0, 0, 93, 96, 111, 118, 119, 129, 149, 156, 160, 162, 163, 169, 172, 172, 174, 174, 180, 184, 185, 194, 201, 289, 300, 304, 306, 320, 321, 329, 338, 423, 429, 439, 476], "ζ = 1/4*": [36, 47, 71, 98, 102, 104, 116, 120, 125, 145, 149, 152, 158, 165, 166, 168, 173, 176, 177, 178, 185, 186, 197, 201, 291, 298, 306, 307, 321, 323, 332, 340, 420, 426, 449, 473], "ζ = 1/2": [70, 70, 86, 86, 110, 110, 124, 124, 131, 131, 138, 138, 157, 157, 164, 164, 175, 175, 179, 179, 187, 187, 200, 200, 294, 294, 308, 308, 324, 324, 339, 339, 421, 421, 463, 463]}, "(0, 0, ζ)": {"ζ = 0": [0, 0, 0, 93, 96, 111, 118, 119, 127, 149, 156, 160, 161, 166, 169, 172, 172, 172, 176, 181, 184, 184, 194, 201, 289, 303, 303, 304, 306, 321, 328, 367, 423, 429, 432, 476], "ζ = 1/4*": [39, 42, 71, 91, 99, 115, 118, 124, 129, 142, 150, 151, 158, 162, 163, 166, 172, 174, 179, 179, 189, 191, 198, 202, 289, 301, 302, 307, 313, 313, 338, 362, 422, 429, 441, 471], "ζ = 1/2": [70, 70, 78, 78, 122, 122, 125, 125, 135, 135, 140, 140, 153, 153, 158, 158, 175, 175, 180, 180, 193, 193, 202, 202, 294, 294, 305, 305, 315, 315, 350, 350, 426, 426, 456, 456]}}, "density_of_states": {"bin_width_cm-1": 25, "percent_of_modes": [0, 1, 2, 7, 10, 14, 16, 13, 3, 0, 0, 4, 13, 5, 1, 0, 3, 4, 4, 0]}, "mean_frequency_cm-1": 216, "mean_frequency_by_element_cm-1": {"Ir": 149, "Si": 344, "Te": 154}, "debye_temperature_of_the_mean_frequency_K": 414, "widest_gap_cm-1": 84, "branch_groups": [{"branches": 24, "range_cm-1": [0, 205], "kinetic_energy_percent": {"Te": 49, "Ir": 48}}, {"branches": 8, "range_cm-1": [289, 375], "kinetic_energy_percent": {"Si": 92}}, {"branches": 4, "range_cm-1": [418, 476], "kinetic_energy_percent": {"Si": 96}}], "zero_point_energy_meV_per_atom": 40.1, "vibrational_free_energy_meV_per_atom": {"50 K": 40, "100 K": 37, "200 K": 22, "298 K": -3, "600 K": -121, "1000 K": -335}, "vibrational_entropy_J_per_K_mol_atoms": {"50 K": 2.1, "100 K": 8.4, "200 K": 20.0, "298 K": 28.6, "600 K": 45.0, "1000 K": 57.5}, "isochoric_heat_capacity_J_per_K_mol_atoms": {"50 K": 5.2, "100 K": 13.1, "200 K": 20.1, "298 K": 22.4, "600 K": 24.3, "1000 K": 24.7}, "isochoric_specific_heat_at_298_K_J_per_g_K": 0.193, "mean_on_site_force_constant_N_per_m": {"Ir": 290, "Si": 208, "Te": 193}, "rms_displacement_along_one_axis_at_298_K_Å": {"Ir": 0.053, "Si": 0.065, "Te": 0.06}, "rms_displacement_along_one_axis_at_0_K_Å": {"Ir": 0.026, "Si": 0.044, "Te": 0.031}, "rms_displacement_by_axis_at_298_K_Å": {"Ir": {"a": 0.054, "b": 0.053, "c": 0.053}, "Si": {"a": 0.066, "b": 0.064, "c": 0.064}, "Te": {"a": 0.06, "b": 0.058, "c": 0.06}}}, "ground_state": {"method": "r²SCAN", "program": "dft", "energy_above_hull_meV_per_atom": 0, "magnetic_order": "none"}, "notes_on_the_results": {"notes": ["The optical frequencies at Γ are without the shift of the longitudinal modes, which takes none above the highest.", "The zone's boundary is listed only where a wave doubles the cell. The softest mode there has 58% of its kinetic energy on Ir and 33% on Te, and moves the atoms mostly along c.", "The remaining notes are on the crystal's structure and ground state.", "Without spin–orbit coupling, a narrow gap in r²SCAN of a compound of Sb, Te, Hg or Tl can be too wide as well as too narrow."]}, "run_times": {"this_property": ["r²SCAN single point (12 atoms, 128 k-points): 21 s on 4 vCPUs (AMD EPYC).", "r²SCAN single point, 81 runs: from 9 s (12 atoms, 128 k-points) to 33 s (24 atoms, 64 k-points) on 16 vCPUs, summing to 29 min.", "r²SCAN DFPT permittivity and Born charges with their ground state (12 atoms, 90 k-points, 504-point k-mesh for the density and further k-points of its own for the field's response): 5.0 min on 16 vCPUs (AMD EPYC).", "phonopy, phonon spectrum and thermal properties from given force constants (12 atoms): 3 s on 4 vCPUs (AMD EPYC).", "phonopy, phonon density of states from given force constants (12 atoms): 2 s on 4 vCPUs (AMD EPYC).", "phonopy, phonon dispersion from given force constants (12 atoms): 2 s on 4 vCPUs (AMD EPYC).", "Together these used 9.1 vCPU-hours."]}}